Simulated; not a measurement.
{"formula": "(PCl4)(ICl2)", "space_group": "P-42_1m", "property": "refractive index and optical absorption", "method": {"name": "r²SCAN+rVV10 by independent particles, moved to HSE06's gap, without excitons, local fields, phonons or spin–orbit coupling", "program": "dft", "known_error": "In our tests on three crystals of molecules or rare-gas atoms the refractive index was 6 to 9% too high, partly because their relaxed cells are denser than the measured ones."}, "notes": ["Local fields, which are strong in a molecule or a molecular ion, would lower the index most along its bonds, and can halve the birefringence. If p, d or f levels of I form a band edge, spin–orbit coupling mixes them, which can brighten a weak or forbidden transition, though not one that parity forbids.", "The onsets rest on HSE06's gap, which is too narrow in such crystals, and leave out excitons, which lower a real edge and so take back much of that error, or reverse it. In our two tests, that gap lay 0.3 and 0.4 eV above the measured edge of absorption.", "Coordinates of k are in the reciprocal axes of the conventional cell.", "The remaining notes are on the crystal's structure and ground state.", "In a crystal of molecules, the gap in r²SCAN+rVV10 was typically 35 to 45% narrower than by G₀W₀ in our tests.", "With spin–orbit coupling a gap in r²SCAN+rVV10 is usually too narrow, so it needn't be nearer the real one than the gap without."], "caution": "Some of these results are doubtful; see the notes after them.", "values": {"refractive_index_at_long_wavelengths": 1.9, "electronic_permittivity": 3.61, "refractive_index_at_589_nm": 1.97, "refractive_index_at_589_nm_by_polarisation": {"across c": 2.01, "along c": 1.89}, "birefringence_at_long_wavelengths": 0.107, "birefringence_at_589_nm": 0.12, "abbe_number": 16, "onset_of_direct_absorption_at_1_per_μm_eV": 3.36, "onset_above_band_gap_eV": 0.09, "onset_of_direct_absorption_at_10_per_μm_eV": 3.45, "direct_absorption_at_589_nm_per_μm": 0, "efficiency_of_an_ideal_solar_cell_0.5_μm_thick_by_direct_absorption_percent": 1.7}, "structure": {"cell": {"a": 9.27, "c": 5.591}, "sites": [["P", "2a", 0, 0, 0], ["I", "2c", 0, 0.5, 0.3345], ["Cl", "4e", 0.1957, 0.6957, 0.3369], ["Cl", "8f", 0.0859, 0.8551, 0.7894]], "relaxed_in": "r²SCAN+rVV10", "starting_structure": "a calculated one from the Materials Project"}, "ground_state": {"method": "r²SCAN+rVV10", "program": "dft", "energy_above_hull_meV_per_atom": 0, "magnetic_order": "none"}, "notes_on_the_results": {"notes": ["Every transition is moved up by 0.84 eV, which makes the least direct gap 3.36 eV, as in HSE06. The band gap in HSE06 is 3.27 eV, and without phonons nothing is absorbed between the two.", "The transition across r²SCAN+rVV10's least direct gap, at a point near k = (0.08, 0.08, 0.5), is weak: its Kane energy 2|p|²/m is 0.16 eV, as a mean over polarisations (0.20 across c and 0.09 along c). That is summed over the 2 transitions within about 0.03 eV of the lowest. The first transition at that point whose mean Kane energy is 1 eV or more lies 1.97 eV higher. But absorption is strong just above that gap, so the transition across the least direct gap doesn't describe the edge.", "Up to 10 eV, the mean ε₂, smoothed by 0.1 eV, has 7 peaks, of which the lowest in energy and the most prominent are 1.1 at 3.5 eV, 16 at 5.4 eV, 1.9 at 6.3 eV and 2.9 at 7.9 eV.", "Spin–orbit coupling, which is left out, narrows the least direct gap by 0.22 eV, and may move the onsets by as much."]}, "run_times": {"this_property": ["HSE06 single point with band energies (16 atoms, 36 k-points, bands at 6 k-points): 34 s on 16 vCPUs (AMD EPYC).", "r²SCAN+rVV10 single point with independent-particle optics (16 atoms, 45 k-points, 149 bands, k·p interpolation between the k-points): 64 s on 4 vCPUs (AMD EPYC).", "r²SCAN+rVV10 single point with independent-particle optics (16 atoms, 45 k-points, 1 k-point for the optics, 36 empty bands): 39 s on 4 vCPUs (AMD EPYC).", "Together these used 16 vCPU-minutes."]}}